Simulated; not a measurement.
{"property": "hyperfine couplings of a paramagnetic defect, as ESR and ENDOR would see them", "host": "zinc-blende GaAs", "formula": "GaAs", "defect": "an interstitial Mo", "symbol": "Mo_i", "charge": 2, "spin_S": "1", "method": "Every coupling is calculated by DFT, and not measured, in the plane-wave PAW program VASP 6.6.1 (a patched build), with the tensors as in Szász, Hornos, Marsman and Gali (Phys. Rev. B 88, 075202). Each is under its method's name: the screened hybrid HSE06; DD-PBE0, an unscreened hybrid with a share of 1/ε∞ = 0.086 of exact exchange (with ε∞ from r²SCAN in our DFT code); the meta-GGA r²SCAN; or the GGA PBEsol. With less exact exchange a trapped carrier tends to spread further. The cell has 216 sites, on r²SCAN's lattice from our DFT code, with one mean-value k-point, a cutoff of 400 eV and the PAW files As_GW, Ga_GW and Mo_sv_GW. The starting structure and the spin came from an earlier search over sites, shapes and spins, in r²SCAN and HSE06 in our DFT code. HSE06 relaxed it at that spin, aiming at forces under 0.05 eV/Å. Each method was then made self-consistent at that one structure and spin, from HSE06's orbitals. To show the one k-point's error, which is probably smaller in the hybrids, PBEsol was also run on a 2×2×2 Monkhorst–Pack mesh. The contact term includes VASP's perturbative term for the core's polarisation at Mo, which VASP finds with a GGA's potential in every method. It leaves out the frozen core's polarisation at As and Ga. No quadrupole coupling is given for Ga, as the field gradient there depends too much on the PAW file or on spin–orbit coupling. No zero-field splitting is given, since this method can't give one for spins on heavier atoms or on separate anions. The calculation is scalar-relativistic, with no spin–orbit coupling, and so has no g shift and no orbital term. It has no vibrations either. Nuclear spins, moments and abundances are from EasySpin's table, after Stone (IAEA INDC(NDS)-0658 and 0650).", "lab_check": "For transition-metal guests' own nuclei, the method missed its check against 28 measured couplings: HSE06's median error in a coupling's size was 39%, with 8 within 30%. DD-PBE0's was 39%, r²SCAN's 51% and PBEsol's 48%. Even the 16 d³ and d⁵ ions of V to Fe, which have little orbital moment, were all too small in size in HSE06, by 30 to 57%. The 5 d⁷ and d⁸ ions of Co, Ni and Cu, whose orbital term is left out, were all too large, by 15 to 216%. For nuclei other than transition-metal guests' own, the method passed its check against 73 measured couplings of 45 centres: HSE06's median error in a coupling's size was 7%, with 65 within 30%. DD-PBE0's was 7%, r²SCAN's 10% and PBEsol's 19%. HSE06's median error in 16 measured quadrupole couplings' sizes was 8%, and 58 of 71 centres had the point group of their source's model. Signs weren't checked, and many of the measured values were read from abstracts or from others' tables. Another 8 measured centres have no finished calculation.", "known_error": "In tests in HSE06 on a few centres, the largest coupling of the atom with the most spin changed by up to 7% in a cell twice as large (5 centres, in SiC, AlN, Si₃N₄ and HfO₂), by up to 3% with a higher cutoff and finer grids (9 centres), and by under 1% when relaxed further (10). In the first two of those tests, weaker couplings changed by up to 11% and 6%. All of those were at the Γ point. For five more centres in smaller cells of InGaZnO₄, In₂O₃ and ZnO, three of them at a mean-value point, the higher cutoff and finer grids changed none by over 4%. In narrower gaps the spin reaches further, and the errors are larger: for Se⁺ in Si, in PBEsol, 512 sites on a mesh changed the nearest Si's coupling by about 20%, and a weaker one by over a factor of two. Each PAW file was tested on a few small radicals or free ions, against all-electron X2C in PySCF in the same functional, with the coupling's operator by our own code. Each isotope below has VASP's error in a for the worst test with s-like spin, and for the worst with pure p or d spin, whose a comes from polarisation alone, where there was such a test. Those errors are percentages of the all-electron HSE06 value, and a positive one lies on the side away from zero. With p or d spin, much of r²SCAN's and PBEsol's difference from HSE06 in a is this error in the core's treatment, so b and the atoms' spins compare the functionals more fairly. The field gradients weren't tested in that way. Quadrupole couplings of B, Zn, Ga, Ge and In may be somewhat off. Searching 47 defects again, with three times the random moves, found a state that was over 0.1 eV lower at 5 of their 154 stable charges (3%), all in oxides.", "definitions": "Couplings are for H = S·A·I, with the state's whole spin S, and include the sign of the isotope's magnetic moment. The isotropic part a is the contact term. The axial part b is half of the dipolar principal value of largest size, so an axial tensor has a + 2b along its axis and a − b across it. At g = 2, 28.0 MHz splits a line by 1 mT. Vzz is the electric field gradient's principal value of largest size, and η is |Vxx − Vyy|/|Vzz|. In the methods other than HSE06, b and Vzz are from the principal values whose axes lie nearest to HSE06's. An atom's spin is the net spin, in electrons, of all the space that is nearer to it than to any other atom, so a vacancy's is shared among its neighbours. The parts by angular momentum are those within its PAW sphere, which misses much of a diffuse orbital and can take in some of a neighbour's. Places are in Å from the defect's middle. They and the axes are in the Cartesian frame of the primitive cell below. A small v is a vacancy.", "notes": ["Spin lies in the d shell of Mo. Except in high-spin d⁵ and octahedral d³, the missing orbital term can change its couplings by up to a factor of three, or even their sign."], "structure_in_HSE06": {"in_words": "One Mo lies between the sites, with 4 Ga at 2.57 to 2.69 Å and 6 As at 2.78 to 2.85 Å.", "atoms_as_element_x_y_z_spin": ["Mo 0.00 0.00 0.00 1.58", "Ga -1.49 1.48 -1.48 0.00", "Ga 1.54 -1.54 -1.58 0.01", "Ga -1.58 -1.54 1.54 0.01", "Ga 1.54 1.58 1.54 0.01", "As 2.78 -0.01 0.02 0.07", "As 0.01 -2.79 0.02 0.07", "As 0.01 -0.01 2.79 0.07", "As 0.03 2.84 0.04 0.01", "As 0.03 -0.03 -2.85 0.01", "As -2.85 -0.04 0.04 0.01"]}, "spin_on_all_atoms_by_element": {"HSE06": {"As": 0.34, "Ga": 0.08, "Mo": 1.58}, "DD-PBE0": {"As": 0.43, "Ga": 0.12, "Mo": 1.45}, "r²SCAN": {"As": 0.41, "Ga": 0.09, "Mo": 1.5}, "PBEsol": {"As": 0.53, "Ga": 0.18, "Mo": 1.29}, "PBEsol on the mesh": {"As": 0.51, "Ga": 0.18, "Mo": 1.31}}, "isotopes": {"⁹⁵Mo": {"I": "5/2", "γ/2π_MHz/T": -2.788, "Q_barn": -0.022, "natural_abundance_percent": 15.92, "tests_on_radicals": {"with pure d spin": {"all_electron_a_in_HSE06_MHz": 182, "VASP's_error_percent": {"HSE06": -7, "r²SCAN": -14, "PBEsol": -7}}}}, "⁶⁹Ga": {"I": "3/2", "γ/2π_MHz/T": 10.248, "Q_barn": 0.171, "natural_abundance_percent": 60.108, "tests_on_radicals": {"with s-like spin": {"all_electron_a_in_HSE06_MHz": 1783, "VASP's_error_percent": {"HSE06": 1, "r²SCAN": -4, "PBEsol": 1}}, "with pure p spin": {"all_electron_a_in_HSE06_MHz": -310, "VASP's_error_percent": {"HSE06": 6, "r²SCAN": 39, "PBEsol": 2}}, "VASP's_error_in_b_in_HSE06_percent": 3}}, "⁷⁵As": {"I": "3/2", "γ/2π_MHz/T": 7.315, "Q_barn": 0.314, "natural_abundance_percent": 100.0, "tests_on_radicals": {"with s-like spin": {"all_electron_a_in_HSE06_MHz": 1127, "VASP's_error_percent": {"HSE06": 2, "r²SCAN": -3, "PBEsol": 3}}, "with pure p spin": {"all_electron_a_in_HSE06_MHz": -25.0, "VASP's_error_percent": {"HSE06": 43, "r²SCAN": 218, "PBEsol": -30}}, "VASP's_error_in_b_in_HSE06_percent": 1}}}, "about_the_shells": "No symmetry was imposed on the runs. The approximate point group has those of the crystal's operations that keep the nearby atoms within 0.07 Å (0.2 Å in a flexible network, if its bonds match), and the main spins and their couplings within 15%, in HSE06 or on a mesh if one was run. Spins and tensors are averaged over it, since the supercell and its k-point often have less symmetry than the defect. Where they split like nuclei by more than that, the group found is too low. A shell is the nuclei of one element that lie about as far from the defect's middle and whose principal values match within about 5% of the largest, by symmetry or by chance. Its values are their mean, and its place, neighbours and axis are those of one of them. Only the defect's own atoms, those with the most spin and the most strongly coupled are given, and none that lies nearly as close to the defect's image in the next cell. The values are for one frozen structure, whose spin can be gathered on fewer atoms than ESR finds. A real centre that hops or tunnels between like distortions shows their average, and one on another of the host's sites may differ.", "approximate_point_group": "C3v", "shells": [{"nucleus": "⁹⁵Mo", "count": 1, "role": "the defect's own and the one with the most spin in HSE06", "place_Å": "0.00 0.00 0.00", "neighbours": "4 Ga at 2.57 to 2.69 Å and 6 As at 2.78 to 2.85 Å", "spin_on_each_atom": {"HSE06": 1.583, "DD-PBE0": 1.446, "r²SCAN": 1.505, "PBEsol": 1.292, "PBEsol on the mesh": 1.309}, "spin_in_its_sphere_in_HSE06": {"s": 0.007, "d": 1.229}, "isotropic_a_MHz": {"HSE06": 57.9, "DD-PBE0": 46.4, "r²SCAN": 52.0}, "core's_part_of_a_in_HSE06_MHz": 13.3, "axial_b_MHz": {"HSE06": 11.4, "DD-PBE0": 10.6, "r²SCAN": 9.26, "PBEsol": 9.66, "PBEsol on the mesh": 9.96}, "principal_values_in_HSE06_MHz": [80.6, 46.5, 46.5], "axis_of_b_in_HSE06": "0.58 -0.58 0.58", "quadrupole_coupling_eQVzz/h_MHz": {"HSE06": 4.55, "DD-PBE0": 4.13, "r²SCAN": 4.19, "PBEsol": 3.62, "PBEsol on the mesh": 3.87}, "η_in_HSE06": 0.0}, {"nucleus": "⁶⁹Ga", "count": 3, "place_Å": "1.54 -1.54 -1.58", "from_the_nearest_atom_with_the_most_spin_Å": 2.69, "neighbours": "4 As at 2.38 to 2.54 Å and 1 Mo at 2.69 Å", "spin_on_each_atom": {"HSE06": 0.015, "DD-PBE0": 0.021, "r²SCAN": 0.014, "PBEsol": 0.028, "PBEsol on the mesh": 0.028}, "spin_in_its_sphere_in_HSE06": {"s": -0.008, "p": -0.014, "d": 0.023}, "isotropic_a_MHz": {"HSE06": -56.7, "DD-PBE0": -43.6, "r²SCAN": -52.7, "PBEsol": -29.1, "PBEsol on the mesh": -31.0}, "axial_b_MHz": {"HSE06": -1.18, "DD-PBE0": -1.21, "r²SCAN": -1.21, "PBEsol": -1.29, "PBEsol on the mesh": -1.31}, "principal_values_in_HSE06_MHz": [-59.1, -55.9, -55.2], "axis_of_b_in_HSE06": "0.02 -0.02 1.00"}, {"nucleus": "⁶⁹Ga", "count": 1, "place_Å": "-1.49 1.48 -1.48", "from_the_nearest_atom_with_the_most_spin_Å": 2.57, "neighbours": "4 As at 2.40 to 2.55 Å and 1 Mo at 2.57 Å", "spin_on_each_atom": {"HSE06": 0.0, "DD-PBE0": 0.004, "r²SCAN": -0.002, "PBEsol": 0.01, "PBEsol on the mesh": 0.01}, "spin_in_its_sphere_in_HSE06": {"s": -0.007, "p": -0.012, "d": 0.003}, "isotropic_a_MHz": {"HSE06": -49.9, "DD-PBE0": -49.8, "r²SCAN": -52.5, "PBEsol": -47.9, "PBEsol on the mesh": -45.9}, "axial_b_MHz": {"HSE06": -0.41, "DD-PBE0": -0.5, "r²SCAN": -1.21, "PBEsol": -0.58, "PBEsol on the mesh": -0.49}, "principal_values_in_HSE06_MHz": [-50.7, -49.5, -49.5], "axis_of_b_in_HSE06": "0.58 -0.58 0.58"}, {"nucleus": "⁷⁵As", "count": 3, "place_Å": "0.01 -2.79 0.02", "from_the_nearest_atom_with_the_most_spin_Å": 2.79, "neighbours": "4 Ga at 2.50 to 2.54 Å and 1 Mo at 2.79 Å", "spin_on_each_atom": {"HSE06": 0.066, "DD-PBE0": 0.072, "r²SCAN": 0.071, "PBEsol": 0.076, "PBEsol on the mesh": 0.074}, "spin_in_its_sphere_in_HSE06": {"s": 0.001, "p": 0.03}, "isotropic_a_MHz": {"HSE06": 2.77, "DD-PBE0": 0.85, "r²SCAN": 9.64, "PBEsol": 1.17, "PBEsol on the mesh": 1.07}, "axial_b_MHz": {"HSE06": 15.7, "DD-PBE0": 15.9, "r²SCAN": 15.8, "PBEsol": 15.8, "PBEsol on the mesh": 15.4}, "principal_values_in_HSE06_MHz": [34.1, -18.2, -7.62], "axis_of_b_in_HSE06": "-0.71 0.00 0.71", "quadrupole_coupling_eQVzz/h_MHz": {"HSE06": -28.5, "DD-PBE0": -26.9, "r²SCAN": -27.2, "PBEsol": -24.5, "PBEsol on the mesh": -28.3}, "η_in_HSE06": 0.82}, {"nucleus": "⁷⁵As", "count": 3, "place_Å": "2.94 2.90 2.94", "from_the_nearest_atom_with_the_most_spin_Å": 5.07, "neighbours": "4 Ga at 2.38 to 2.46 Å", "spin_on_each_atom": {"HSE06": 0.017, "DD-PBE0": 0.021, "r²SCAN": 0.019, "PBEsol": 0.024, "PBEsol on the mesh": 0.023}, "spin_in_its_sphere_in_HSE06": {"s": 0.001, "p": 0.01}, "isotropic_a_MHz": {"HSE06": 13.7, "DD-PBE0": 12.3, "r²SCAN": 14.6, "PBEsol": 11.9, "PBEsol on the mesh": 14.0}, "axial_b_MHz": {"HSE06": 3.42, "DD-PBE0": 4.15, "r²SCAN": 3.98, "PBEsol": 4.78, "PBEsol on the mesh": 4.58}, "principal_values_in_HSE06_MHz": [20.5, 10.3, 10.2], "axis_of_b_in_HSE06": "0.58 0.57 0.58", "quadrupole_coupling_eQVzz/h_MHz": {"HSE06": 56.3, "DD-PBE0": 55.6, "r²SCAN": 54.6, "PBEsol": 54.2, "PBEsol on the mesh": 55.9}, "η_in_HSE06": 0.08}, {"nucleus": "⁷⁵As", "count": 3, "place_Å": "0.03 -0.03 -2.85", "from_the_nearest_atom_with_the_most_spin_Å": 2.85, "neighbours": "4 Ga at 2.47 to 2.55 Å and 1 Mo at 2.85 Å", "spin_on_each_atom": {"HSE06": 0.013, "DD-PBE0": 0.019, "r²SCAN": 0.015, "PBEsol": 0.025, "PBEsol on the mesh": 0.025}, "spin_in_its_sphere_in_HSE06": {"p": -0.001, "d": 0.001}, "isotropic_a_MHz": {"HSE06": -2.74, "DD-PBE0": -1.63, "r²SCAN": 1.36, "PBEsol": -1.33, "PBEsol on the mesh": -0.17}, "axial_b_MHz": {"HSE06": -5.99, "DD-PBE0": -5.59, "r²SCAN": -5.71, "PBEsol": -5.11, "PBEsol on the mesh": -5.19}, "principal_values_in_HSE06_MHz": [-14.7, 8.95, -2.45], "quadrupole_coupling_eQVzz/h_MHz": {"HSE06": 53.7, "DD-PBE0": 52.6, "r²SCAN": 51.9, "PBEsol": 49.5, "PBEsol on the mesh": 49.9}, "η_in_HSE06": 0.07}, {"nucleus": "⁶⁹Ga", "count": 3, "place_Å": "-1.42 -4.24 -1.42", "from_the_nearest_atom_with_the_most_spin_Å": 4.69, "neighbours": "4 As at 2.44 to 2.50 Å", "spin_on_each_atom": {"HSE06": -0.002, "DD-PBE0": 0.0, "r²SCAN": -0.001, "PBEsol": 0.001, "PBEsol on the mesh": 0.001}, "spin_in_its_sphere_in_HSE06": {"s": -0.001, "p": -0.004, "d": 0.001}, "isotropic_a_MHz": {"HSE06": -7.95, "DD-PBE0": -7.0, "r²SCAN": -6.94, "PBEsol": -6.32, "PBEsol on the mesh": -5.73}, "axial_b_MHz": {"HSE06": -0.49, "DD-PBE0": -0.37, "r²SCAN": -0.42, "PBEsol": -0.3, "PBEsol on the mesh": -0.29}, "principal_values_in_HSE06_MHz": [-8.94, -7.63, -7.3], "axis_of_b_in_HSE06": "0.65 0.40 0.65"}, {"nucleus": "⁶⁹Ga", "count": 6, "place_Å": "-1.44 -1.46 -4.25", "from_the_nearest_atom_with_the_most_spin_Å": 4.72, "neighbours": "4 As at 2.44 to 2.48 Å", "spin_on_each_atom": {"HSE06": 0.003, "DD-PBE0": 0.003, "r²SCAN": 0.004, "PBEsol": 0.004, "PBEsol on the mesh": 0.004}, "spin_in_its_sphere_in_HSE06": {"s": 0.001, "p": 0.002}, "isotropic_a_MHz": {"HSE06": 4.04, "DD-PBE0": 5.54, "r²SCAN": 5.35, "PBEsol": 7.24, "PBEsol on the mesh": 7.26}, "axial_b_MHz": {"HSE06": 0.57, "DD-PBE0": 0.64, "r²SCAN": 0.72, "PBEsol": 0.64, "PBEsol on the mesh": 0.63}, "principal_values_in_HSE06_MHz": [5.19, 3.53, 3.4], "axis_of_b_in_HSE06": "0.53 0.37 0.76"}], "agreement_between_methods": {"about": "Each is against HSE06. The overlap is 1 − Σ|s − s′|/Σ(|s| + |s′|) over all atoms, and is 1 where their spins are the same. The counts and the mean are over the shells above that have a principal value of 5 MHz or more in HSE06, and the mean is of the changes' sizes, in the principal value whose axis lies nearest to that of HSE06's largest.", "DD-PBE0": {"overlap_of_the_atoms'_spins": 0.93, "shells_with_the_same_sign_of_a": "8 of 8", "same_strongest_shell": true, "mean_change_in_the_largest_principal_value_percent": 13}, "r²SCAN": {"overlap_of_the_atoms'_spins": 0.96, "shells_with_the_same_sign_of_a": "7 of 8", "same_strongest_shell": true, "mean_change_in_the_largest_principal_value_percent": 17}, "PBEsol": {"overlap_of_the_atoms'_spins": 0.86, "shells_with_the_same_sign_of_a": "8 of 8", "same_strongest_shell": true, "mean_change_in_the_largest_principal_value_percent": 25}}, "host_crystal": {"space_group": "F-43m", "primitive_cell_Å": ["2.8340 -2.8341 0.0000", "-2.8340 0.0000 -2.8340", "2.8340 2.8341 0.0000"], "supercell_matrix": [[3, 6, 3], [3, 0, 3], [3, 0, -3]], "nearest_image_Å": 17}, "run_times": ["a rough start in PBEsol or PBEsol+U, an HSE06 relaxation, and the couplings in HSE06 and then in the three other methods, and in PBEsol on a mesh, in VASP (217 atoms): 51,619 s on 32 vCPUs (AMD EPYC)."]}